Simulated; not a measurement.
{"formula": "Na3Ca3AlP4", "space_group": "P6_3mc", "property": "phonon spectrum", "method": {"name": "harmonic phonons by finite displacements in r²SCAN", "program": "The DFT code for the forces and phonopy 4.13 for the interpolation, with our own scripts for the force constants and sums", "known_error": "In our tests of r²SCAN on insulators without moments, the highest optical frequency at Γ, without any longitudinal shift, was typically 1.3% from the measured one (91 crystals) and the entropy at 298 K 1.2% (62), with nine in ten within about 6 and 4%, but one soft polar mode was 30% too low."}, "notes": ["The force constants are from frozen waves at 4 distinct wavevectors, on a superlattice that is at least 14 Å across.", "The LO–TO splitting is from Born charges and ε∞ found by perturbation theory with r²SCAN.", "The optical frequencies at Γ are without the shift of the longitudinal modes.", "The sums over the modes are given whether or not the crystal survives to each temperature, and leave out anharmonicity and thermal expansion.", "An instability between the calculated wavevectors could be missed, as could a weak one to a uniform strain.", "The Debye temperature is that of a Debye spectrum with the same mean frequency, and can lie far from the usual one, which rests on the sound waves.", "The dispersion's lines are in the reciprocal axes of the conventional cell, and run from Γ up to the wave that doubles the primitive cell. A point with * is interpolated, which is least sure for the lowest branches, and can make a real mode imaginary. At ζ = 0 the longitudinal modes have their shift for that direction.", "The remaining notes are on the crystal's structure and ground state.", "The gap in r²SCAN is typically 20 to 30% too narrow, by our tests."], "structure": {"cell": {"a": 9.158, "c": 7.025}, "sites": [["Na", "6c", 0.1357, 0.8643, 0], ["Ca", "6c", 0.474, 0.526, 0.3301], ["Al", "2b", "1/3", "2/3", 0.7096], ["P", "2b", "1/3", "2/3", 0.0546], ["P", "6c", 0.1919, 0.8081, 0.603]], "relaxed_in": "r²SCAN", "starting_structure": "a measured one from the Crystallography Open Database"}, "values": {"has_imaginary_modes": false, "highest_frequency_cm-1": 436, "optical_frequencies_at_gamma_cm-1": [91, 91, 92, 92, 98, 98, 116, 116, 118, 120, 120, 120, 127, 131, 135, 135, 147, 151, 151, 152, 154, 159, 161, 168, 168, 168, 171, 171, 175, 175, 185, 185, 195, 195, 200, 200, 203, 214, 214, 215, 215, 225, 233, 233, 237, 244, 247, 247, 252, 255, 267, 269, 269, 272, 272, 324, 330, 366, 367, 402, 402, 421, 421], "highest_longitudinal_frequency_at_gamma_cm-1": 435, "frequencies_at_zone_boundary_cm-1": {"M": [54, 58, 69, 76, 88, 90, 92, 102, 103, 103, 110, 114, 120, 121, 128, 132, 136, 138, 144, 147, 150, 150, 154, 157, 161, 165, 167, 168, 170, 177, 180, 180, 181, 182, 188, 189, 198, 201, 203, 209, 209, 212, 219, 221, 224, 225, 229, 230, 241, 245, 250, 252, 256, 261, 272, 274, 281, 286, 330, 332, 366, 368, 404, 406, 414, 436], "A": [61, 61, 61, 61, 96, 96, 96, 96, 112, 112, 115, 115, 115, 115, 127, 127, 140, 140, 141, 141, 141, 141, 153, 153, 156, 156, 164, 164, 164, 164, 182, 182, 183, 183, 183, 183, 200, 200, 200, 200, 215, 215, 215, 215, 231, 231, 246, 246, 246, 246, 253, 253, 266, 266, 266, 266, 270, 270, 337, 337, 381, 381, 412, 412, 412, 412], "L": [72, 72, 78, 78, 90, 90, 90, 90, 99, 99, 105, 105, 122, 122, 135, 135, 141, 141, 150, 150, 154, 154, 162, 162, 162, 162, 167, 167, 171, 171, 180, 180, 190, 190, 192, 192, 194, 194, 195, 195, 209, 209, 211, 211, 222, 222, 225, 225, 236, 236, 253, 253, 255, 255, 275, 275, 279, 279, 345, 345, 369, 369, 410, 410, 420, 420]}, "dispersion_cm-1": {"(ζ, 0, 0)": {"ζ = 0": [0, 0, 0, 91, 91, 93, 94, 98, 98, 116, 116, 118, 120, 121, 121, 127, 131, 135, 135, 147, 151, 151, 152, 154, 159, 161, 168, 168, 171, 171, 174, 175, 181, 185, 185, 195, 200, 200, 203, 203, 214, 215, 215, 222, 225, 233, 237, 244, 247, 247, 252, 253, 255, 267, 269, 272, 272, 296, 324, 330, 366, 367, 402, 402, 421, 435], "ζ = 1/4*": [33, 33, 61, 84, 88, 90, 94, 95, 97, 105, 114, 115, 121, 122, 129, 130, 136, 137, 137, 148, 149, 152, 154, 157, 158, 161, 166, 170, 171, 173, 177, 180, 181, 184, 186, 195, 198, 199, 199, 211, 213, 214, 217, 219, 220, 226, 238, 240, 242, 244, 251, 253, 256, 267, 269, 270, 281, 288, 328, 331, 366, 367, 403, 404, 418, 436], "ζ = 1/2": [54, 58, 69, 76, 88, 90, 92, 102, 103, 103, 110, 114, 120, 121, 128, 132, 136, 138, 144, 147, 150, 150, 154, 157, 161, 165, 167, 168, 170, 177, 180, 180, 181, 182, 188, 189, 198, 201, 203, 209, 209, 212, 219, 221, 224, 225, 229, 230, 241, 245, 250, 252, 256, 261, 272, 274, 281, 286, 330, 332, 366, 368, 404, 406, 414, 436]}, "(ζ, ζ, 0)": {"ζ = 0": [0, 0, 0, 91, 91, 93, 94, 98, 98, 116, 116, 118, 120, 121, 121, 127, 131, 135, 135, 147, 151, 151, 152, 154, 159, 161, 168, 168, 171, 171, 174, 175, 181, 185, 185, 195, 200, 200, 203, 203, 214, 215, 215, 222, 225, 233, 237, 244, 247, 247, 252, 253, 255, 267, 269, 272, 272, 296, 324, 330, 366, 367, 402, 402, 421, 435], "ζ = 1/3*": [63, 63, 78, 81, 81, 85, 94, 94, 105, 105, 109, 115, 115, 118, 128, 128, 131, 137, 141, 148, 148, 157, 157, 167, 167, 168, 168, 171, 171, 172, 176, 176, 178, 184, 189, 189, 193, 201, 203, 203, 218, 218, 219, 220, 220, 226, 232, 234, 234, 237, 250, 250, 259, 261, 261, 276, 286, 286, 331, 331, 366, 366, 404, 410, 410, 436], "ζ = 1/2": [54, 58, 69, 76, 88, 90, 92, 102, 103, 103, 110, 114, 120, 121, 128, 132, 136, 138, 144, 147, 150, 150, 154, 157, 161, 165, 167, 168, 170, 177, 180, 180, 181, 182, 188, 189, 198, 201, 203, 209, 209, 212, 219, 221, 224, 225, 229, 230, 241, 245, 250, 252, 256, 261, 272, 274, 281, 286, 330, 332, 366, 368, 404, 406, 414, 436]}, "(0, 0, ζ)": {"ζ = 0": [0, 0, 0, 91, 91, 93, 93, 98, 98, 116, 116, 118, 120, 121, 121, 129, 131, 135, 135, 147, 151, 151, 152, 154, 160, 161, 168, 168, 171, 171, 174, 175, 175, 185, 185, 195, 195, 200, 200, 214, 214, 215, 215, 225, 228, 233, 233, 244, 247, 247, 252, 255, 267, 269, 269, 269, 272, 272, 330, 334, 367, 393, 402, 402, 421, 421], "ζ = 1/4*": [35, 35, 74, 84, 84, 90, 90, 102, 102, 111, 111, 117, 118, 118, 121, 129, 130, 139, 139, 145, 150, 150, 154, 156, 156, 157, 157, 159, 169, 173, 173, 174, 174, 191, 191, 192, 192, 202, 202, 215, 215, 215, 215, 219, 232, 232, 239, 239, 247, 247, 253, 254, 266, 267, 267, 270, 270, 270, 335, 336, 370, 390, 405, 405, 418, 418], "ζ = 1/2": [61, 61, 61, 61, 96, 96, 96, 96, 112, 112, 115, 115, 115, 115, 127, 127, 140, 140, 141, 141, 141, 141, 153, 153, 156, 156, 164, 164, 164, 164, 182, 182, 183, 183, 183, 183, 200, 200, 200, 200, 215, 215, 215, 215, 231, 231, 246, 246, 246, 246, 253, 253, 266, 266, 266, 266, 270, 270, 337, 337, 381, 381, 412, 412, 412, 412]}}, "density_of_states": {"bin_width_cm-1": 25, "percent_of_modes": [0, 1, 3, 9, 8, 10, 14, 13, 10, 9, 8, 3, 0, 3, 3, 0, 5, 1]}, "mean_frequency_cm-1": 198, "mean_frequency_by_element_cm-1": {"Na": 160, "Ca": 165, "Al": 308, "P": 225}, "debye_temperature_of_the_mean_frequency_K": 381, "widest_gap_cm-1": 28, "branch_groups": [{"branches": 58, "range_cm-1": [0, 296], "kinetic_energy_percent": {"P": 34, "Ca": 31, "Na": 31}}, {"branches": 2, "range_cm-1": [324, 346], "kinetic_energy_percent": {"P": 82}}, {"branches": 2, "range_cm-1": [366, 393], "kinetic_energy_percent": {"P": 52, "Al": 44}}, {"branches": 4, "range_cm-1": [402, 436], "kinetic_energy_percent": {"Al": 61, "P": 36}}], "zero_point_energy_meV_per_atom": 36.9, "vibrational_free_energy_meV_per_atom": {"50 K": 37, "100 K": 34, "200 K": 18, "298 K": -8, "600 K": -130, "1000 K": -350}, "vibrational_entropy_J_per_K_mol_atoms": {"50 K": 2.2, "100 K": 8.8, "200 K": 21.0, "298 K": 29.7, "600 K": 46.4, "1000 K": 58.9}, "isochoric_heat_capacity_J_per_K_mol_atoms": {"50 K": 5.4, "100 K": 13.8, "200 K": 20.8, "298 K": 22.9, "600 K": 24.4, "1000 K": 24.7}, "isochoric_specific_heat_at_298_K_J_per_g_K": 0.739, "mean_on_site_force_constant_N_per_m": {"Na": 40, "Ca": 72, "Al": 172, "P": 106}, "rms_displacement_along_one_axis_at_298_K_Å": {"Na": 0.147, "Ca": 0.107, "Al": 0.089, "P": 0.099}, "rms_displacement_along_one_axis_at_0_K_Å": {"Na": 0.074, "Ca": 0.055, "Al": 0.051, "P": 0.054}, "rms_displacement_by_axis_at_298_K_Å": {"Na": {"c": 0.163, "perpendicular to c": 0.139}, "Ca": {"c": 0.099, "perpendicular to c": 0.112}, "Al": {"c": 0.092, "perpendicular to c": 0.086}, "P": {"c": 0.099, "perpendicular to c": 0.099}}}, "ground_state": {"method": "r²SCAN", "program": "dft", "energy_above_hull_meV_per_atom": 0, "magnetic_order": "none"}, "notes_on_the_results": {"notes": ["The zone's boundary is listed only where a wave doubles the cell. The softest mode there has 38% of its kinetic energy on Ca, 30% on P and 26% on Na, and moves the atoms mostly along c. Na moves furthest."]}, "run_times": {"this_property": ["r²SCAN single point (22 atoms, 72 k-points): 53 s on 4 vCPUs (AMD EPYC).", "r²SCAN single point, 62 runs: from 15 s (22 atoms, 72 k-points) to 69 s (44 atoms, 36 k-points) on 16 vCPUs, summing to 47 min.", "r²SCAN DFPT permittivity and Born charges with their ground state (22 atoms, 36 k-points, further k-points of its own for the field's response): 50 s on 16 vCPUs (AMD EPYC).", "phonopy, phonon spectrum and thermal properties from given force constants (22 atoms): 5 s on 4 vCPUs (AMD EPYC).", "phonopy, phonon density of states from given force constants (22 atoms): 3 s on 4 vCPUs (AMD EPYC).", "phonopy, phonon dispersion from given force constants (22 atoms): 2 s on 4 vCPUs (AMD EPYC).", "Together these used 13 vCPU-hours."]}}